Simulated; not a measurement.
{"formula": "HfMnAu6", "space_group": "C2/m", "property": "Bader charges", "method": {"name": "r²SCAN, with Bader's analysis of the density", "program": "our DFT code", "known_error": "In our tests on over 100 crystals, our DFT code's and VASP's mean charges of an element differed by 0.01 e in the median, and by about 0.3 e at most, in perchlorates, where our DFT code's match a calculation with all the electrons."}, "notes": ["Sites are numbered by element in the order of the structure's list, and are given only where an element's atoms differ by 0.05 e or more.", "A Bader charge is not an oxidation state: in a salt it's usually smaller, and in an alloy it also counts how the atoms share the space.", "Our own script averages the atoms' charges, and gives any maximum of the density on a bond between two like atoms of a non-metal or metalloid to those atoms.", "Electrons between the atoms, as in an electride, count as an atom's unless the density has a maximum there.", "The values leave out spin–orbit coupling.", "The remaining notes are on the crystal's structure and ground state.", "r²SCAN can give a metal moments that are too large, or that the real one lacks, and can choose the wrong order."], "structure": {"cell": {"a": 9.1, "b": 4.157, "c": 8.368, "beta": 117.65}, "sites": [["Hf", "2a", 0, 0, 0], ["Mn", "2c", 0, 0, 0.5], ["Au", "4i", 0.2484, 0, 0.8734], ["Au", "4i", 0.2519, 0, 0.3767], ["Au", "4i", 0.4982, 0, 0.7499]], "relaxed_in": "r²SCAN", "starting_structure": "a calculated one from the Alexandria database"}, "values": {"mean_charges_e": {"Hf": 1.95, "Mn": 1.07, "Au": -0.5}, "charges_of_unlike_sites_e": {"Au1": -0.58, "Au2": -0.46, "Au3": -0.47}, "mean_basin_volumes_Å3": {"Hf": 12.6, "Mn": 11.5, "Au": 19.3}}, "ground_state": {"method": "r²SCAN", "program": "our DFT code", "energy_above_hull_meV_per_atom": 43, "magnetic_order": "ferromagnetic"}, "run_times": {"this_property": ["Our DFT code, r²SCAN single point with Bader charges (8 atoms, 768 k-points, spin-polarised): 69 s on 16 vCPUs (AMD EPYC)."]}}